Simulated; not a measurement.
{"formula": "Ir3B2", "space_group": "Fdd2", "property": "optical response and colour of a metal", "method": {"name": "r²SCAN", "program": "dft", "known_error": "In our tests on 21 metals, its reflectance near 633 nm missed the measured one by 4 percentage points in the median, but by 19 to 28 in copper, TiN and AuAl₂, and in an earlier test by 38 in VN."}, "notes": ["The spectrum is that of independent particles, without local fields or spin–orbit coupling. The free electrons' damping isn't calculated, but taken as 0.1 eV. The transitions between bands are smeared by 0.1 eV, and their lifetimes, which would smooth peaks and dips, are left out.", "A reflectance is a flat surface's at normal incidence, and the colour is that of its mirror reflection in daylight. They and ε are means over polarisations. The film is free-standing and has that mean ε, and the sunlight is AM1.5G. The sphere is far smaller than the wavelength, and a value for a range is a mean over photon energy.", "The lowest plasmon is taken as the first energy at which ε₁ rises through zero with an ε₂ under 2, or under 5 if that zero is sharp."], "caution": "The crystal's structure or ground state is in some doubt; see the notes after the results.", "values": {"unscreened_plasma_energy_of_free_electrons_eV": 3.99, "least_unscreened_plasma_energy_over_polarisations_eV": 3.28, "polarisation_of_plasmon_and_onset": "along b", "lowest_plasmon_eV": null, "interband_onset_eV": null, "reflectance_percent": {"450 nm": 47, "550 nm": 50, "633 nm": 55, "650 nm": 56}, "permittivity_at_633_nm": {"ε1": -0.54, "ε2": 22}, "interband_ε2": {"0.5 eV": 65, "0.75 eV": 41, "1 eV": 36, "1.25 eV": 29, "1.5 eV": 28, "2 eV": 20, "3 eV": 14, "5 eV": 12}, "plasmonic_quality_−ε1/ε2_at_633_nm": 0.03, "colour_CIELAB": {"L*": 77, "a*": 1, "b*": 4, "C*": 4}, "sunlight_absorbed_by_an_opaque_piece_percent": 43, "daylight_through_a_10_nm_film_percent": 24, "width_of_hyperbolic_range_eV": 0.0, "absorption_of_a_small_sphere_in_water_um2_per_um3": {"400 to 700 nm": 14, "700 to 1350 nm": 4.7}, "mean_interband_ε2_from_800_to_2500_nm": 37}, "structure": {"cell": {"a": 10.112, "b": 12.085, "c": 3.888}, "sites": [["Ir", "8a", 0, 0, 0], ["Ir", "16b", 0.0063, 0.1674, 0.4934], ["B", "16b", 0.0852, 0.3304, 0.4964]], "relaxed_in": "r²SCAN", "starting_structure": "a calculated one from the Alexandria database"}, "ground_state": {"method": "r²SCAN", "program": "dft", "energy_above_hull_meV_per_atom": 31, "magnetic_order": "none"}, "notes_on_the_results": {"notes": ["The free electrons' plasma energy is 3.99 eV (3.3 along a, 4.6 along b and 4.0 along c). The plasmon is given for light polarised along b, where the crystal conducts best. That polarisation's ε₁ first rises through zero at 2.15 eV, but with an ε₂ of 19 that is too damped to count as a plasmon. That polarisation has no plasmon up to 24 eV.", "For light polarised along b, the ε₂ of the transitions between bands is already over 1 at 0.3 eV, the lowest energy that is looked at, so no onset is given.", "At 633 nm, by axis, ε is −1.5 + 23i along a, −1.5 + 22i along b and 1.4 + 19i along c. Depending on the polarisation, it reflects 57% along a, 57% along b and 52% along c, a contrast of 5 points.", "The absorption of a small sphere of it in water has no strong, clear peak between 0.5 and 5 eV, but rises to 40 μm² per μm³ by 5 eV. The sphere's plasmon needs ε₁ near −3.5 and a small ε₂.", "From 4.46 eV to 6.35 eV, ε₁ is negative for one polarisation and positive for another, and that is the widest of several such stretches. But to count as hyperbolic it has to be larger in size than ε₂ in both, and no such range is 0.05 eV wide. Within that stretch it comes nearest at 5.31 eV, where ε is 1.9 + 10i along a, −1.2 + 10i along b and −2.4 + 13i along c.", "The remaining notes are on the crystal's structure and ground state.", "Another structure of this formula, one built by analogy with a form of RhIr₅B₄, in space group Imma, lies 30 meV per atom below the crystal."]}, "run_times": {"this_property": ["r²SCAN single point with independent-particle optics (10 atoms, 648 k-points, 69 empty bands): 43 min on 4 vCPUs (AMD EPYC)."]}}